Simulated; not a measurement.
{"formula": "Mg30ZnFeO32", "space_group": "P4/mmm", "property": "lattice thermal conductivity", "of": {"temperature_K": 300}, "method": {"name": "the phonons' Boltzmann equation with three-phonon, four-phonon and isotope scattering but none by spins, and wave-like tunnelling between branches, on forces from r²SCAN+U", "program": "The DFT code, phono3py 4.13 and FourPhonon 1.3, with our own scripts for the force constants", "known_error": "In our test of r²SCAN near 300 K on 44 crystals that are bonded in three dimensions, it lay typically 13% above single crystals' measured values and 50% above polycrystals', and one in ten was off by a factor of 2. None of those was a metal or a magnet, or held hydrogen."}, "notes": ["Mg and Zn are ordered here on sites with like surroundings, over which a real sample may mix them at random. The conductivity is the ordered model's. Scattering by disorder is left out, so the disordered alloy's may be several times lower, above all where it mixes unlike masses.", "The conductivity is a mean over directions, for the perfect lattice as it is at 0 K, whether or not that survives to this temperature.", "The force constants were fitted to the forces in 22 randomly displaced supercells, with Born charges found by perturbation theory with PBEsol+U, on the crystal as relaxed in that, with a U of 3.5 eV on Fe.", "The forces are those of the ferromagnetic state that was calculated, at 0 K. Heat that the spins carry is left out, and so is their scattering of phonons. That scattering would lower the lattice's part, above all where the spins are disordered. In our test at 300 K, MnF₂, MnO and MnTe, and NiO and Fe₂O₃ with a U, came out at 0.7 to 1.4 times their measured conductivities, but Cr₂O₃ at 3.4 times.", "The strongest bonds set the cubic forces' share, which says little of a loosely held atom.", "The carriers' medians are weighted by the heat that each mode carries, and that of the free path needn't be the product of the other two. These medians follow whichever modes still carry the heat, so more scattering can raise them.", "Branches are counted from the lowest at each wavevector.", "The phonons' mesh has 125 wavevectors, and a listed mode's share of the heat is that of all its equivalent wavevectors together. The modes nearest Γ also stand for the longer waves that the mesh misses, so their shares, and those of the lowest frequencies, depend on the mesh.", "Tunnelling between branches is in the conductivity, and is left out of the shares of the heat and of the medians.", "This cell is nearly made up of copies of a smaller one, whose branches it folds together, so tunnelling's share isn't settled. In our test, on structures that a learned potential relaxed and with its forces, practically pure MgO, Si and AlN in cells of 16 to 64 atoms got 11 to 25% less conductivity than in their own cells, and up to 22% of it counted as tunnelling, against under 1%.", "An element's sites are numbered in the order in which the structure lists them.", "The heat capacity and the diffusivity too are the vibrations' alone.", "Wavevectors q are in the reciprocal axes of the conventional cell.", "The remaining notes are on the crystal's structure and ground state.", "In our tests on oxides, the gap in r²SCAN with a U missed measured ones by 0.5 eV on average, and was about as often too wide as too narrow.", "r²SCAN+U can choose the wrong magnetic order, or give one to a crystal that really has none."], "caution": "Some of these results are doubtful; see the notes after them.", "structure": {"cell": {"a": 8.43, "c": 8.41}, "sites": [["Mg", "1a", 0, 0, 0], ["Mg", "1b", 0, 0, 0.5], ["Mg", "2e", 0, 0.5, 0.5], ["Mg", "2f", 0, 0.5, 0], ["Mg", "4j", 0.25, 0.25, 0], ["Mg", "4k", 0.2503, 0.2503, 0.5], ["Mg", "8s", 0.2499, 0, 0.2502], ["Mg", "8t", 0.2488, 0.5, 0.2501], ["Zn", "1c", 0.5, 0.5, 0], ["Fe", "1d", 0.5, 0.5, 0.5], ["O", "2g", 0, 0, 0.2496], ["O", "2h", 0.5, 0.5, 0.2528], ["O", "4i", 0, 0.5, 0.249], ["O", "4l", 0.2498, 0, 0], ["O", "4m", 0.2492, 0, 0.5], ["O", "4n", 0.2478, 0.5, 0], ["O", "4o", 0.2431, 0.5, 0.5], ["O", "8r", 0.2505, 0.2505, 0.2498]], "relaxed_in": "r²SCAN+U (U = 2.5 eV on Fe)", "starting_structure": "a calculated one from the Materials Project"}, "values": {"conductivity_W_per_m_K": 26, "conductivity_by_axis_W_per_m_K": {"a": 25, "b": 25, "c": 27}, "isotopically_pure_conductivity_W_per_m_K": 27, "conductivity_in_100_nm_grains_W_per_m_K": 12, "conductivity_by_axis_within_one_100_nm_grain_W_per_m_K": {"a": 11, "b": 11, "c": 12}, "frequency_below_which_heat_is_carried_in_100_nm_grains_cm-1": {"50%": 191, "90%": 422}, "percent_of_heat_by_the_lowest_three_branches_in_100_nm_grains": 42, "lattice_thermal_diffusivity_mm2_per_s": 7.8, "isochoric_heat_capacity_MJ_per_m3_K": 3.3, "heat_carriers": {"median_free_path_nm": 270, "median_speed_km_per_s": 5.9, "median_lifetime_ps": 47, "percent_of_heat_capacity_that_carries_half_the_heat": 0.13}, "frequency_below_which_heat_is_carried_cm-1": {"50%": 70, "90%": 324}, "percent_of_heat_by_frequency_cm-1": {"0 to 50": 36, "50 to 100": 25, "100 to 150": 17, "150 to 200": 2, "200 to 250": 4, "250 to 300": 4, "300 to 350": 5, "350 to 400": 3, "over 400": 5}, "percent_of_heat_by_branch": {"1": 23, "2": 45, "3": 9, "4": 2, "5": 1, "6": 0, "7 to 192": 21}, "modes_that_carry_the_most_heat": [{"branch": 2, "at": "q = (1/5, 0, 0)", "equivalent_wavevectors": 4, "frequency_cm-1": 49, "speed_km_per_s": 6.1, "lifetime_ps": 190, "percent_of_heat": 13.0}, {"branch": 1, "at": "q = (1/5, 0, 0)", "equivalent_wavevectors": 4, "frequency_cm-1": 48, "speed_km_per_s": 5.9, "lifetime_ps": 170, "percent_of_heat": 10.9}, {"branch": 2, "at": "q = (1/5, 0, 1/5)", "equivalent_wavevectors": 8, "frequency_cm-1": 69, "speed_km_per_s": 6.1, "lifetime_ps": 88, "percent_of_heat": 10.0}, {"branch": 1, "at": "q = (0, 0, 1/5)", "equivalent_wavevectors": 2, "frequency_cm-1": 50, "speed_km_per_s": 6.2, "lifetime_ps": 180, "percent_of_heat": 6.1}, {"branch": 2, "at": "q = (0, 0, 1/5)", "equivalent_wavevectors": 2, "frequency_cm-1": 50, "speed_km_per_s": 6.2, "lifetime_ps": 180, "percent_of_heat": 6.1}, {"branch": 2, "at": "q = (1/5, 1/5, 0)", "equivalent_wavevectors": 4, "frequency_cm-1": 70, "speed_km_per_s": 6.1, "lifetime_ps": 91, "percent_of_heat": 5.2}, {"branch": 3, "at": "q = (1/5, 0, 1/5)", "equivalent_wavevectors": 8, "frequency_cm-1": 106, "speed_km_per_s": 9.0, "lifetime_ps": 10, "percent_of_heat": 2.5}, {"branch": 3, "at": "q = (1/5, 0, 0)", "equivalent_wavevectors": 4, "frequency_cm-1": 70, "speed_km_per_s": 8.8, "lifetime_ps": 14, "percent_of_heat": 1.9}], "heat_capacity_weighted_anharmonic_linewidth_percent_of_frequency": 0.92, "cubic_forces_at_classical_thermal_displacements_percent_of_harmonic": 12, "four_phonon_percent_of_heat_carrying_phonons_scattering": 4, "tunnelling_percent_of_conductivity": null}, "ground_state": {"method": "r²SCAN+U", "program": "dft", "energy_above_hull_meV_per_atom": 5, "magnetic_order": "ferromagnetic", "kind_of_order_is_decided_in_this_method": false}, "notes_on_the_results": {"notes": ["Those differ slightly, which adds to the error of any difference between the runs, and can by itself fail a check.", "The conductivity would be 4% higher without four-phonon scattering, and unchanged in the relaxation-time approximation.", "Our own correction for the longest sound waves, which phono3py's mesh samples poorly, gives 21% of the conductivity.", "The grains' walls are taken to scatter every phonon. The conductivity in grains includes 2.9 W/(m K) of tunnelling, which was calculated again with the walls' scattering added to the modes' widths. The values by axis within one grain include tunnelling.", "Tunnelling isn't calculated again for the mean values without four-phonon scattering and with one isotope of each element, but is held at 2.9 W/(m K).", "By the fitted force constants, the lowest optical mode at Γ is 162 cm⁻¹, moving the atoms mostly along c, with 69% of its kinetic energy on Zn and 13% on Mg; and the lowest mode of the waves that double the cell, at X, is 112 cm⁻¹, moving the atoms mostly perpendicular to c, with 41% of its kinetic energy on Mg (18% on Mg8), 29% on O, 18% on Zn and 11% on Fe. A mode can be low because its atoms are heavy, so these shares needn't show which atom is held most loosely.", "A separate calculation of its harmonic spectrum, by frozen waves, found no imaginary mode at its own wavevectors.", "The remaining notes are on the crystal's structure and ground state.", "The lowest calculated mixture of competing phases rests on the fitted energy of Fe, with which that metal's compounds are usually off by 0.1 eV for each of its atoms, and seldom by over 0.3. Alloys and other metal-rich compounds of Fe are left out in r²SCAN+U, and one of them might lower the mixture.", "The magnetic order is undecided, since the lowest states are too close to rank with confidence. The spins lie 8.4 Å or more apart and hardly couple, so they would be paramagnetic at all but the lowest temperatures."]}, "run_times": {"this_property": ["Drawing of randomly displaced supercells: 6 s on 4 vCPUs (Intel Xeon).", "r²SCAN+U single point, 24 runs (spin-polarised): from 55 s (192 atoms, 2 k-points) to 13 min (192 atoms, 4 k-points) on 16 vCPUs, summing to 1.8 h.", "r²SCAN+U single point, with its SCF unconverged, 2 runs (256 atoms, 2 k-points, spin-polarised): 19 to 55 min each on 16 vCPUs.", "r²SCAN+U single point, 2 runs (256 atoms, 2 k-points, spin-polarised): 50 to 74 min each on 32 vCPUs (Intel Xeon).", "PBEsol+U single point, 3 runs (64 atoms, spin-polarised): from 9 s to 32 s (both of those: 3×3×3 k-mesh) on 16 vCPUs, summing to 59 s.", "PBEsol+U search for the lowest filling of the orbitals (64 atoms, 4 k-points, spin-polarised, light settings): 80 s on 4 vCPUs (AMD EPYC).", "PBEsol+U relaxation (64 atoms, 3×3×3 k-mesh, spin-polarised, 5 steps): 23 s on 16 vCPUs (AMD EPYC).", "PBEsol+U single point with band energies, 2 runs (64 atoms, 5×5×5 k-mesh, spin-polarised): 32 s (bands at 24 k-points) and 44 s (bands at 52 k-points) on 16 vCPUs (AMD EPYC).", "PBEsol+U DFPT permittivity and Born charges with their ground state (64 atoms, 36 k-points, further k-points of its own for the field's response, spin-polarised): 4.2 min on 16 vCPUs (AMD EPYC).", "phono3py and FourPhonon, phonon Boltzmann transport with three-phonon scattering and randomly sampled four-phonon processes, after a fit of force constants to given forces (64 atoms, 125 three-phonon q-points): 14 min on 16 vCPUs (Intel Xeon).", "Together these used 120 vCPU-hours."]}}